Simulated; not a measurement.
{"formula": "AgIn2Sn", "space_group": "P4/mmm", "property": "orbital make-up of the electronic states", "method": {"name": "r²SCAN, with Löwdin's projections of the states", "program": "our DFT code", "known_error": "In our tests on 61 crystals, our DFT code and VASP agreed within 0.05 eV on a centre and 1 point on a share nine times in ten, but another choice of orbitals often changes a share by 10 to 60% of itself, and typically moves a centre by 0.1 eV, or by 0.3 for an early metal's d and 0.7 for a metal's p."}, "notes": ["Our DFT code projects the states on free atoms' orbitals, made orthogonal by Löwdin's method, and our own script averages over energy, so counts and shares are approximate.", "A shell's centre is the mean energy of the middle 80% of its filled states, over all its element's atoms, and its marks are the means around their 10% and 90% points. Its count includes its share of the bonds, so a formally empty shell has one too.", "Energies are from the Fermi level, and states are counted down to −12 eV, or −17 for In 5s, In 5p, Sn 5s and Sn 5p. A shell may have gaps between its marks, so its centre is a mean and needn't be a level. Weight in a distant band can pull a mark far out, and the centre too.", "Densities of states are of both spins, and are converged to about 5%, except beside narrow peaks and in dips. Those at the Fermi level are averaged over about 0.1 eV, so beside a steep edge they take in its tail.", "The rest of the states lies in shells that aren't named, such as most elements' outer s, or in no orbital, as between the atoms. Most metals' empty p shells aren't projected on, so their neighbours' counts and shares take in part of that weight.", "These states are calculated without spin–orbit coupling, which would split In 5p and Sn 5p.", "The remaining notes are on the crystal's structure and ground state.", "r²SCAN puts grey tin, the reference for Sn, about 0.1 eV per atom too far below white tin, the metal (against the real difference in Mehl et al., arXiv:2010.07168). So a metal's formation energy can be about 0.1 eV too high for each Sn atom, as our fit to measured intermetallics also finds, with a wide scatter. That changes its energy above the hull only where elemental Sn is a competing phase."], "values": {"filled_shells": {"Ag 4d": {"electrons_per_atom": 9.8, "centre_eV": -5.24, "lower_mark_eV": -6.2, "upper_mark_eV": -4.3}, "In 5s": {"electrons_per_atom": 1.3, "centre_eV": -4.98, "lower_mark_eV": -8.5, "upper_mark_eV": -0.9}, "In 5p": {"electrons_per_atom": 2.0, "centre_eV": -3.67, "lower_mark_eV": -8.1, "upper_mark_eV": -0.6}, "Sn 5s": {"electrons_per_atom": 1.6, "centre_eV": -6.4, "lower_mark_eV": -9.9, "upper_mark_eV": -1.7}, "Sn 5p": {"electrons_per_atom": 2.2, "centre_eV": -3.31, "lower_mark_eV": -8.1, "upper_mark_eV": -0.6}}, "states_at_the_fermi_level_per_eV_per_atom": 0.36, "mean_states_per_eV_per_atom_in_ranges_from_the_fermi_level": {"−1.5 to 0 eV": 0.4, "−0.3 to 0 eV": 0.39, "0 to 0.3 eV": 0.34, "0 to 1.5 eV": 0.42}, "shares_at_the_fermi_level_percent": {"In 5p": 38, "Sn 5p": 24, "In 5s": 20, "Sn 5s": 6, "Ag 4d": 3, "the rest": 9}, "states_at_the_fermi_level_per_eV_per_atom_of_its_element": {"Ag 4d": 0.045, "In 5s": 0.15, "In 5p": 0.27, "Sn 5s": 0.087, "Sn 5p": 0.35}}, "structure": {"cell": {"a": 3.241, "c": 8.982}, "sites": [["Ag", "1a", 0, 0, 0], ["In", "2h", 0.5, 0.5, 0.2183], ["Sn", "1b", 0, 0, 0.5]], "relaxed_in": "r²SCAN", "starting_structure": "a calculated one from the Alexandria database"}, "ground_state": {"method": "r²SCAN", "program": "our DFT code", "energy_above_hull_meV_per_atom": 120, "magnetic_order": "none"}, "notes_on_the_results": {"notes": ["Within 1.5 eV of the Fermi level the density of states, per eV and atom and averaged over about 0.1 eV, is highest (0.49) at +0.55 eV. Within 1.5 eV of the Fermi level it is lowest (0.33) at −1.45 eV."]}, "run_times": {"this_property": ["Our DFT code, r²SCAN single point with density of states (4 atoms, 484 k-points, 3,200-point k-mesh for the density of states): 25 s on 4 vCPUs (AMD EPYC)."]}}